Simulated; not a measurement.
{"title": "Infrared bands before and after a step. Inhibitor's displacement, on α-cristobalite SiO₂(101) with 4.9 single silanols per nm²: first SiMe₃(NMe₂) binds at O–H and loses NMe₂ as HNMe₂; and in this step BCl₃ displaces the grafted silyl group, which leaves with Cl", "sort": "inhibitor's displacement", "process": "Steps of this sort occur in area-selective deposition. These molecules and this surface are one of many combinations that were calculated for comparison, and need not be a working process.", "equation": "O–SiMe₃* + BCl₃ → O–BCl₂* + SiMe₃Cl", "notation": "A star marks what is bound to the surface. The atoms before a grafted atom count the surface's hydrogens that its ligands have taken, and it may be bonded to more. Me is methyl and NMe₂ is dimethylamido.", "surface": "α-cristobalite SiO₂(101) with 4.9 single silanols per nm², carrying the product of O–H* + SiMe₃(NMe₂) → O–SiMe₃* + HNMe₂. Its Si atom is bonded to one O of the face's own", "molecules": ["SiMe₃(NMe₂), (dimethylamino)trimethylsilane (DMATMS)", "BCl₃, boron trichloride"], "series": [{"series": "on α-cristobalite SiO₂(101) with 4.9 single silanols per nm²: first SiMe₃(NMe₂) binds at O–H and loses NMe₂ as HNMe₂; and in this step MCl₃ displaces the grafted silyl group, which leaves with Cl", "what_changes": "the central atom M", "here": "B"}], "method": {"structures": "The slab was cut from the bulk crystal, with two sheets of tetrahedra. Its lowest layers are held at the bulk's places, and their cut bonds are capped with H. Its top was annealed with the learned potential PET-MAD-S 1.6, and r²SCAN+rVV10 then chose among several forms. The cell has r²SCAN+rVV10's own lattice constants. A learned potential (or in a few steps a rule) proposed the step's product, and r²SCAN+rVV10 in our DFT code relaxed it and the surface before the step. Lower forms may exist. The periodic cell is 12.86 by 12.86 Å at 99°, with about 10 Å of vacuum along z. For this record each method relaxed all but the 40 held atoms again, in that same cell, by our quasi-Newton optimiser on VASP's forces, to 0.015 eV/Å unless a doubt says otherwise.", "dft": "Plane-wave PAW DFT in VASP 6.6.1, with a cutoff of 520 eV, the Γ point alone, Gaussian smearing of 0.01 eV, a dipole correction, and no spin unless a note says so. A value is r²SCAN+rVV10's unless it names another method.", "vibrations": "Each method's force constants are from central differences of its forces, at ±0.03 Å, or ±0.015 Å for an H on C, N, O, F or another H. Only the atoms whose positions are listed move: the added and the reacting groups, some other groups whose bond to H the step stretches, shortens or turns, and some of the atoms that hold them. The others are held in place, and atoms that a translation of the slab relates share their constants.", "bands": "A band gathers nearby modes with one assignment, and gives their summed intensity and their mean wavenumber, weighted by the intensities of r²SCAN+rVV10's modes. Another method's modes, and those with every moving H replaced by D, are matched by overlap, and left out where that is poor. Modes under 300 cm⁻¹ aren't given, nor the slab's own, nor most that are dark because like groups move out of phase. A band's coupling is the kinetic energy that the held neighbours would have as free masses, as a share of its own. It's stated from 4%, where the band is less sure, and the band is left out from 8%, or from 30% for a ligand's own motion. Some that are given still lie among the slab's own phonons, and would mix with them.", "assignments": "Our code makes the assignments, by each bond's share of the potential energy and the bends' kinetic energies. Shares are rough for bends, and for bonds in a ring or a bridge, so a name with a share under half is unsure too. “On” lists a group's bonded neighbours, and a dash says nothing of a bond's order. Symmetric and antisymmetric compare a bridge's bonds to like atoms, and otherwise the like bonds of the atom that is named first. A skeletal bend changes the directions of the named atom's bonds to heavy atoms. Its share is scaled down above 1100 cm⁻¹, where such motion is mostly recoil. A group is called hydrogen-bonded if its H points towards a C, N, O or F within 2.2 Å, and weakly so within 2.6 Å. Those limits are 2.3 and 2.9 Å for a heavier chalcogen or halogen, and 1.8 and 2.05 Å for a hydride. A force constant is the Cartesian one between the bond's two atoms, along the bond, and not a valence one.", "intensities": "An intensity is the usual double-harmonic one, per mole of cells, for only the named directions of the field. The normal one is from the slope of the whole cell's dipole, so it includes the slab's screening, and is that for a field in the vacuum. That slope is found from the forces in fields of ±0.1 V/Å in PBEsol, and otherwise from the displacements. The in-plane one sums both directions, from PBEsol's Born charges by perturbation theory, with no dipole correction. These are rough on so few k-points, and what their sum misses zero by is taken off the slab's own heavy atoms. ", "anharmonicity": "“With anharmonicity” is an estimate for stretches of H, which takes each bond as a Morse oscillator whose exponent is from DFT's forces at ±0.06 Å, with one exponent for all of a carbon's H. It's rough for hydrogen-bonded groups."}, "known_errors": ["Against 27 measured bands of groups on oxides and nitrides, mostly as powders or films, r²SCAN+rVV10's wavenumbers (with anharmonicity for stretches of H, and otherwise harmonic) are a median 1.5% off, or 27 cm⁻¹, with 11 too high. 25 are within 6%, and the worst is 9% off. Of 24 differences of 20 cm⁻¹ or more between like bands, 19 have the right sign, and their median error is 60%. 2 more measured bands couldn't be matched with a calculated one. 1 hadn't finished, and couldn't turn the verdict. That missed our marks, which were a median of 2.5%, nine in ten within 6%, four signs in five, and differences to 50%.", "Intensities weren't checked on surfaces. In 21 measured bands of 8 small gases, r²SCAN+rVV10's are a median 18% off, and lie between 0.7 and 1.6 times the measured ones, which are themselves unsure by 10 to 20%.", "On 10 structures, letting one more shell of atoms move moved the bands above 1200 cm⁻¹ by a median of under 0.1% (at most 0.9%), and moved or split the lower ones by a median 0.7% (at most 7.4%). The former's intensities of over 10 km/mol changed by a median of under 1% (at most 87%).", "On 10 structures, a cutoff of 800 eV with finer grids (or on a metal a finer k-mesh and semicore shells) moved the bands above 1200 cm⁻¹ by a median 0.4% (at most 0.9%), and moved or split the lower ones by a median 0.2% (at most 2.1%). The former's intensities of over 10 km/mol changed by a median 3% (at most 25%).", "Wavenumbers are unscaled, and are for this one structure at rest, with its periodic images moving in phase. Overtones, Fermi resonances, line widths, temperature, other conformers and sites, and coupling to groups that are held are all left out."], "before_the_step": {"moving_atoms": "Si₈C₃H₁₅O₇", "modes_given": "44 of 99", "bands": [{"assignment": "O–H stretch of OH on Si", "at": "O105", "modes": 1, "harmonic_per_cm": {"r²SCAN+rVV10": 3783, "rev-vdW-DF2": 3653, "PBEsol": 3652}, "with_anharmonicity_per_cm": 3595, "harmonic_with_D_per_cm": 2755, "bond_Å": {"r²SCAN+rVV10": 0.963, "rev-vdW-DF2": 0.974, "PBEsol": 0.975}, "force_constant_eV_per_Å2": 48.9}, {"assignment": "O–H stretch of weakly hydrogen-bonded OH on Si", "at": "O104 O106", "modes": 2, "harmonic_per_cm": {"r²SCAN+rVV10": 3751, "rev-vdW-DF2": 3608, "PBEsol": 3575}, "range_per_cm": [3743, 3760], "with_anharmonicity_per_cm": 3557, "harmonic_with_D_per_cm": 2732, "normal_intensity_km_per_mol": {"r²SCAN+rVV10": 1.6, "rev-vdW-DF2": 1.0, "PBEsol": 0.4}, "bond_Å": {"r²SCAN+rVV10": 0.965, "rev-vdW-DF2": 0.977, "PBEsol": 0.98}, "force_constant_eV_per_Å2": 48.6, "hydrogen_bond": "2.42 Å from H to O"}, {"assignment": "O–H stretch of weakly hydrogen-bonded OH on Si", "at": "O97 O99 O100", "modes": 3, "harmonic_per_cm": {"r²SCAN+rVV10": 3692, "rev-vdW-DF2": 3536, "PBEsol": 3490}, "range_per_cm": [3689, 3697], "with_anharmonicity_per_cm": 3495, "harmonic_with_D_per_cm": 2689, "bond_Å": {"r²SCAN+rVV10": 0.968, "rev-vdW-DF2": 0.981, "PBEsol": 0.984}, "force_constant_eV_per_Å2": 47.0, "hydrogen_bond": "2.31 Å from H to O"}, {"assignment": "antisymmetric C–H stretch of CH₃ on Si", "at": "C113 C117 C121", "modes": 6, "harmonic_per_cm": {"r²SCAN+rVV10": 3094, "rev-vdW-DF2": 3010, "PBEsol": 3036}, "range_per_cm": [3089, 3098], "by_field_per_cm": {"normal": 3097, "in_plane": 3091}, "with_anharmonicity_per_cm": 2968, "harmonic_with_D_per_cm": 2288, "normal_intensity_km_per_mol": {"r²SCAN+rVV10": 17, "rev-vdW-DF2": 14, "PBEsol": 7.8}, "in_plane_intensity_km_per_mol": {"PBEsol": 15}, "bond_Å": {"r²SCAN+rVV10": 1.095, "rev-vdW-DF2": 1.103, "PBEsol": 1.104}, "force_constant_eV_per_Å2": 30.0}, {"assignment": "symmetric C–H stretch of CH₃ on Si", "at": "C113 C117 C121", "modes": 3, "harmonic_per_cm": {"r²SCAN+rVV10": 3008, "rev-vdW-DF2": 2931, "PBEsol": 2945}, "with_anharmonicity_per_cm": 2882, "harmonic_with_D_per_cm": 2162, "normal_intensity_km_per_mol": {"r²SCAN+rVV10": 2.1, "rev-vdW-DF2": 2.5, "PBEsol": 1.6}, "in_plane_intensity_km_per_mol": {"PBEsol": 7.0}, "bond_Å": {"r²SCAN+rVV10": 1.095, "rev-vdW-DF2": 1.103, "PBEsol": 1.104}, "force_constant_eV_per_Å2": 30.0}, {"assignment": "antisymmetric deformation of CH₃ on Si", "at": "C113 C117 C121", "modes": 6, "harmonic_per_cm": {"r²SCAN+rVV10": 1456, "rev-vdW-DF2": 1414, "PBEsol": 1389}, "range_per_cm": [1434, 1465], "by_field_per_cm": {"normal": 1460, "in_plane": 1449}, "harmonic_with_D_per_cm": 1049, "normal_intensity_km_per_mol": {"r²SCAN+rVV10": 9.9, "rev-vdW-DF2": 9.5, "PBEsol": 12}, "in_plane_intensity_km_per_mol": {"PBEsol": 6.3}}, {"assignment": "umbrella of CH₃ on Si", "at": "C113 C117 C121", "modes": 3, "harmonic_per_cm": {"r²SCAN+rVV10": 1272, "rev-vdW-DF2": 1243, "PBEsol": 1216}, "range_per_cm": [1268, 1279], "harmonic_with_D_per_cm": 1013, "normal_intensity_km_per_mol": {"r²SCAN+rVV10": 19, "rev-vdW-DF2": 17, "PBEsol": 21}, "in_plane_intensity_km_per_mol": {"PBEsol": 100}}, {"assignment": "antisymmetric Si–O stretch of O on two Si", "at": "O98", "modes": 1, "harmonic_per_cm": {"r²SCAN+rVV10": 1086, "rev-vdW-DF2": 1043, "PBEsol": 1056}, "harmonic_with_D_per_cm": 1086, "bond_Å": {"r²SCAN+rVV10": 1.626, "rev-vdW-DF2": 1.64, "PBEsol": 1.637}, "force_constant_eV_per_Å2": 25.6}, {"assignment": "bend of OH on Si", "at": "O97 O99 O100 O106", "share_percent": 55, "mixed_with": "Si–O stretch of OH on Si (26%); motion of the slab's own bonds (18%)", "modes": 4, "harmonic_per_cm": {"r²SCAN+rVV10": 981, "rev-vdW-DF2": 974, "PBEsol": 989}, "range_per_cm": [963, 984], "normal_intensity_km_per_mol": {"r²SCAN+rVV10": 22, "rev-vdW-DF2": 31, "PBEsol": 47}}, {"assignment": "Si–O stretch of OH on Si", "at": "O97 O99 O100 O104 O105 O106", "share_percent": 58, "mixed_with": "bend of OH on Si (21%); motion of the slab's own bonds (19%)", "modes": 7, "harmonic_per_cm": {"r²SCAN+rVV10": 919, "rev-vdW-DF2": 896, "PBEsol": 904}, "range_per_cm": [892, 975], "by_field_per_cm": {"normal": 928, "in_plane": 911}, "harmonic_with_D_per_cm": 904, "bond_Å": {"r²SCAN+rVV10": 1.631, "rev-vdW-DF2": 1.645, "PBEsol": 1.641}, "force_constant_eV_per_Å2": 26.2}, {"assignment": "bend of OH on Si", "at": "O104", "share_percent": 39, "mixed_with": "Si–O stretch of OH on Si (36%); motion of the slab's own bonds (16%)", "modes": 1, "harmonic_per_cm": {"r²SCAN+rVV10": 885, "rev-vdW-DF2": 866, "PBEsol": 873}, "normal_intensity_km_per_mol": {"r²SCAN+rVV10": 0.8, "rev-vdW-DF2": 0.2, "PBEsol": 4.7}, "in_plane_intensity_km_per_mol": {"PBEsol": 170}}, {"assignment": "rock of CH₃ on Si", "at": "C113 C117 C121", "share_percent": 68, "modes": 3, "harmonic_per_cm": {"r²SCAN+rVV10": 857, "rev-vdW-DF2": 839, "PBEsol": 831}, "range_per_cm": [852, 874], "by_field_per_cm": {"normal": 874, "in_plane": 856}, "normal_intensity_km_per_mol": {"r²SCAN+rVV10": 17, "rev-vdW-DF2": 17, "PBEsol": 32}}, {"assignment": "rock of CH₃ on Si", "at": "C113 C117 C121", "share_percent": 58, "mixed_with": "antisymmetric Si–C stretch of CH₃ on Si (27%)", "modes": 2, "harmonic_per_cm": {"r²SCAN+rVV10": 763, "rev-vdW-DF2": 748, "PBEsol": 740}, "range_per_cm": [758, 768], "harmonic_with_D_per_cm": 621, "normal_intensity_km_per_mol": {"r²SCAN+rVV10": 0.3, "rev-vdW-DF2": 0.4, "PBEsol": 0.3}}, {"assignment": "rock of CH₃ on Si", "at": "C113 C117", "share_percent": 46, "mixed_with": "antisymmetric Si–C stretch of CH₃ on Si (45%)", "modes": 1, "harmonic_per_cm": {"r²SCAN+rVV10": 694, "rev-vdW-DF2": 678, "PBEsol": 670}, "harmonic_with_D_per_cm": 558, "normal_intensity_km_per_mol": {"r²SCAN+rVV10": 0.2, "rev-vdW-DF2": 0.8, "PBEsol": 0.0}}, {"assignment": "symmetric Si–C stretch of CH₃ on Si", "at": "C113 C117 C121", "share_percent": 72, "mixed_with": "symmetric Si–O stretch of O on two Si (16%)", "coupling_percent": 10, "modes": 1, "harmonic_per_cm": {"r²SCAN+rVV10": 600, "rev-vdW-DF2": 579, "PBEsol": 586}, "harmonic_with_D_per_cm": 545, "in_plane_intensity_km_per_mol": {"PBEsol": 9.0}, "bond_Å": {"r²SCAN+rVV10": 1.86, "rev-vdW-DF2": 1.871, "PBEsol": 1.864}, "force_constant_eV_per_Å2": 15.3}], "strongest_left_out_for_their_coupling": ["torsion of OH on Si", "Si–C stretch of CH₃ on Si", "antisymmetric Si–C stretch of CH₃ on Si", "skeletal bend at Si on three C and O"], "agreement": "rev-vdW-DF2's wavenumbers lie a mean 2.7% below r²SCAN+rVV10's, and it agrees on the order of 22 of 22 pairs of bands 20 to 200 cm⁻¹ apart. PBEsol's wavenumbers lie a mean 2.9% below r²SCAN+rVV10's, and it agrees on the order of 22 of 22 pairs of bands 20 to 200 cm⁻¹ apart.", "positions_Å": "Si73 4.94 7.49 11.12; Si74 1.16 10.62 11.11; Si75 8.69 4.31 11.11; Si76 -2.47 13.78 11.14; Si81 5.05 12.25 11.53; Si82 1.31 15.45 11.51; Si83 8.73 9.06 11.49; O97 5.14 8.20 12.58; O98 1.26 11.29 12.57; O99 8.92 5.03 12.56; O100 -2.22 14.45 12.60; H101 6.05 8.19 12.92; H102 9.83 4.98 12.91; H103 -1.30 14.43 12.91; O104 4.90 11.53 12.97; O105 0.97 14.76 12.94; O106 8.39 8.31 12.90; H108 4.86 10.57 12.97; H109 1.53 14.02 13.22; H110 8.67 7.39 12.99; Si112 1.07 10.85 14.17; C113 1.94 12.16 15.15; H114 2.95 12.33 14.76; H115 1.40 13.11 15.16; H116 2.05 11.86 16.20; C117 -0.76 10.81 14.53; H118 -0.95 10.60 15.59; H119 -1.26 10.04 13.94; H120 -1.23 11.77 14.29; C121 1.83 9.18 14.43; H122 1.31 8.40 13.87; H123 1.79 8.90 15.49; H124 2.88 9.15 14.13"}, "after_the_step": {"moving_atoms": "BSi₇H₆O₇Cl₂", "modes_given": "21 of 69", "bands": [{"assignment": "O–H stretch of weakly hydrogen-bonded OH on Si", "at": "O105", "modes": 1, "harmonic_per_cm": {"r²SCAN+rVV10": 3821, "rev-vdW-DF2": 3688, "PBEsol": 3643}, "with_anharmonicity_per_cm": 3633, "harmonic_with_D_per_cm": 2783, "bond_Å": {"r²SCAN+rVV10": 0.961, "rev-vdW-DF2": 0.972, "PBEsol": 0.975}, "force_constant_eV_per_Å2": 50.0, "hydrogen_bond": "2.70 Å from H to Cl"}, {"assignment": "O–H stretch of OH on Si", "at": "O106", "modes": 1, "harmonic_per_cm": {"r²SCAN+rVV10": 3811, "rev-vdW-DF2": 3676, "PBEsol": 3699}, "with_anharmonicity_per_cm": 3625, "harmonic_with_D_per_cm": 2775, "bond_Å": {"r²SCAN+rVV10": 0.962, "rev-vdW-DF2": 0.973, "PBEsol": 0.973}, "force_constant_eV_per_Å2": 49.7}, {"assignment": "O–H stretch of weakly hydrogen-bonded OH on Si", "at": "O97 O99 O100 O104", "modes": 4, "harmonic_per_cm": {"r²SCAN+rVV10": 3745, "rev-vdW-DF2": 3607, "PBEsol": 3584}, "range_per_cm": [3733, 3767], "with_anharmonicity_per_cm": 3550, "harmonic_with_D_per_cm": 2728, "bond_Å": {"r²SCAN+rVV10": 0.965, "rev-vdW-DF2": 0.976, "PBEsol": 0.979}, "force_constant_eV_per_Å2": 48.3, "hydrogen_bond": "2.48 Å from H to Cl or O"}, {"assignment": "B–O stretch of O on B and Si", "at": "O98", "modes": 1, "harmonic_per_cm": {"r²SCAN+rVV10": 1424, "rev-vdW-DF2": 1387, "PBEsol": 1410}, "harmonic_with_D_per_cm": 1424, "bond_Å": {"r²SCAN+rVV10": 1.319, "rev-vdW-DF2": 1.328, "PBEsol": 1.325}, "force_constant_eV_per_Å2": 37.9}, {"assignment": "Si–O stretch of OH on Si", "at": "O97 O99 O100 O104 O105 O106", "share_percent": 64, "mixed_with": "motion of the slab's own bonds (21%); bend of OH on Si (14%)", "modes": 6, "harmonic_per_cm": {"r²SCAN+rVV10": 969, "rev-vdW-DF2": 944, "PBEsol": 955}, "range_per_cm": [941, 987], "harmonic_with_D_per_cm": 940, "bond_Å": {"r²SCAN+rVV10": 1.623, "rev-vdW-DF2": 1.636, "PBEsol": 1.632}, "force_constant_eV_per_Å2": 27.6}, {"assignment": "antisymmetric B–Cl stretch of Cl on B", "at": "Cl126", "share_percent": 37, "mixed_with": "skeletal bend at B on two Cl and O (19%)", "modes": 1, "harmonic_per_cm": {"r²SCAN+rVV10": 900, "rev-vdW-DF2": 881, "PBEsol": 895}, "bond_Å": {"r²SCAN+rVV10": 1.757, "rev-vdW-DF2": 1.764, "PBEsol": 1.752}, "force_constant_eV_per_Å2": 15.6}, {"assignment": "Si–O stretch of OH on Si", "at": "O100", "share_percent": 45, "mixed_with": "bend of OH on Si (30%); motion of the slab's own bonds (17%)", "modes": 1, "harmonic_per_cm": {"r²SCAN+rVV10": 887, "rev-vdW-DF2": 863, "PBEsol": 881}, "bond_Å": {"r²SCAN+rVV10": 1.631, "rev-vdW-DF2": 1.645, "PBEsol": 1.642}, "force_constant_eV_per_Å2": 26.1}, {"assignment": "bend of OH on Si", "at": "O97 O99 O104 O105 O106", "share_percent": 52, "mixed_with": "Si–O stretch of OH on Si (21%); motion of the slab's own bonds (15%)", "modes": 5, "harmonic_per_cm": {"r²SCAN+rVV10": 879, "rev-vdW-DF2": 863, "PBEsol": 871}, "range_per_cm": [847, 914], "by_field_per_cm": {"normal": 907, "in_plane": 869}}, {"assignment": "Si–O stretch of O on B and Si", "at": "O98", "share_percent": 45, "mixed_with": "B–Cl stretch of Cl on B (32%)", "modes": 1, "harmonic_per_cm": {"r²SCAN+rVV10": 862, "rev-vdW-DF2": 837, "PBEsol": 845}, "harmonic_with_D_per_cm": 862, "normal_intensity_km_per_mol": {"r²SCAN+rVV10": 0.6, "rev-vdW-DF2": 0.1, "PBEsol": 0.3}, "bond_Å": {"r²SCAN+rVV10": 1.64, "rev-vdW-DF2": 1.653, "PBEsol": 1.648}, "force_constant_eV_per_Å2": 20.8}], "strongest_left_out_for_their_coupling": ["torsion of OH on Si", "symmetric B–Cl stretch of Cl on B", "skeletal bend at B on two Cl and O"], "agreement": "rev-vdW-DF2's wavenumbers lie a mean 2.8% below r²SCAN+rVV10's, and it agrees on the order of 9 of 9 pairs of bands 20 to 200 cm⁻¹ apart. PBEsol's wavenumbers lie a mean 2.0% below r²SCAN+rVV10's, and it agrees on the order of 9 of 9 pairs of bands 20 to 200 cm⁻¹ apart.", "positions_Å": "Si73 4.95 7.46 11.11; Si74 1.22 10.57 11.08; Si75 8.70 4.28 11.14; Si76 -2.49 13.79 11.09; Si81 5.08 12.25 11.51; Si82 1.33 15.46 11.52; Si83 8.79 9.11 11.55; O97 5.16 8.07 12.60; O98 1.49 11.20 12.58; O99 8.82 4.89 12.63; O100 -2.30 14.48 12.56; H101 4.99 9.01 12.77; H102 9.70 5.09 12.97; H103 -1.49 14.27 13.04; O104 4.89 11.41 12.90; O105 1.04 14.79 12.98; O106 8.67 8.47 13.03; H108 4.26 11.74 13.55; H109 1.77 14.64 13.58; H110 7.90 7.93 13.22; B125 1.05 11.69 13.72; Cl126 -0.64 11.73 14.19; Cl128 2.25 12.33 14.87"}, "difference_spectrum": {"about": "r²SCAN+rVV10's harmonic spectrum of the moving groups alone, after the step less before, for a field along the normal, with Gaussian lines 20 cm⁻¹ wide at half height. These are its largest peaks above 1150 cm⁻¹ that come from the bands given, each as the km/mol of one line of the same height. A band that only shifts makes a loss beside a gain, though one of the two can be too low or too weak to be listed. Gases aren't included. Nor are any groups that were held, whose intensities can change by as much or more, as an adsorbate screens or turns them.", "peaks": [{"per_cm": 3820, "mostly": "O–H stretch of weakly hydrogen-bonded OH on Si"}, {"per_cm": 3786, "mostly": "O–H stretch of OH on Si"}, {"per_cm": 3738, "mostly": "O–H stretch of weakly hydrogen-bonded OH on Si"}, {"per_cm": 3692, "mostly": "O–H stretch of weakly hydrogen-bonded OH on Si"}, {"per_cm": 3097, "loss": 16, "mostly": "antisymmetric C–H stretch of CH₃ on Si"}, {"per_cm": 3010, "loss": 2.1, "mostly": "symmetric C–H stretch of CH₃ on Si"}, {"per_cm": 1464, "loss": 7.5, "mostly": "antisymmetric deformation of CH₃ on Si"}, {"per_cm": 1424, "mostly": "B–O stretch of O on B and Si"}, {"per_cm": 1275, "loss": 16, "mostly": "umbrella of CH₃ on Si"}], "held_groups": "By PBEsol's forces in fields of ±0.1 V/Å, and with each bond as a local mode, the held bonds' stretches' summed normal intensity goes from 2 to 1 km/mol for 1 O–H."}, "run_times": ["r²SCAN+rVV10 relaxation in VASP, after a rough warm-up in PBEsol, 2 runs (114 to 124 atoms): 1,143 to 1,238 s each on 32 vCPUs (AMD EPYC, Intel Xeon).", "r²SCAN+rVV10 force constants and dipole derivatives by finite differences in VASP, after a rough warm-up in PBEsol, 30 runs (114 to 124 atoms): 1,273 to 7,428 s each on 32 vCPUs (AMD EPYC, Intel Xeon).", "rev-vdW-DF2 relaxation in VASP, after a rough warm-up in PBEsol, 2 runs (114 to 124 atoms): 1,314 to 1,620 s each on 16 vCPUs (AMD EPYC).", "rev-vdW-DF2 force constants and dipole derivatives by finite differences in VASP, after a rough warm-up in PBEsol, 27 runs (114 to 124 atoms): 882 to 5,661 s each on 16 vCPUs (AMD EPYC, Intel Xeon).", "PBEsol relaxation in VASP, after a rough warm-up in PBEsol, 2 runs (114 to 124 atoms): 781 to 1,532 s each on 16 vCPUs (AMD EPYC).", "PBEsol force constants and dipole derivatives by finite differences in VASP, after a rough warm-up in PBEsol, 27 runs (114 to 124 atoms): 412 to 2,694 s each on 16 vCPUs (AMD EPYC, Intel Xeon).", "PBEsol Born charges by perturbation theory in VASP, after a rough warm-up in PBEsol, 2 runs (114 to 124 atoms): 3,126 to 3,198 s each on 16 vCPUs (AMD EPYC, Intel Xeon).", "PBEsol forces in two fields along the normal in VASP, after a rough warm-up in PBEsol, 2 runs (114 to 124 atoms): 400 to 406 s each on 16 vCPUs (AMD EPYC, Intel Xeon)."]}